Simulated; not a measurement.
{"formula": "Cr3Si", "space_group": "Pm-3n", "property": "an error bar on a formation energy", "method": {"name": "BEEF-vdW's ensemble, starting from the crystal as relaxed in r²SCAN", "program": "VASP 6.6.1", "settings": {"compare": "elements"}, "run_in": "BEEF-vdW", "as_run": ["Energies in BEEF-vdW, by VASP. Each spread is one standard deviation over its ensemble of functionals, with the structures and densities held.", "The crystal was relaxed again in BEEF-vdW, from its ground state's magnetic order, and its volume grew by 0.6% and it lost its moments."], "by_quantity": ["formation energy: BEEF-vdW, with its ensemble's spread"], "in_general": "The crystal, its elements and competing phases are relaxed in BEEF-vdW, which has an ensemble of variants (Wellendorff et al., 2012). All variants are GGAs with the same dispersion, so their spread misses shared errors. Of our 124 nonmagnetic compounds, 65% had a measured enthalpy within one spread. BEEF-vdW's formation enthalpies averaged 0.18 eV per atom too shallow for insulators, 0.12 for carbides, nitrides and borides, and about right for intermetallics. VASP gives the energies, their parts, forces and stresses, and ASE makes the ensemble's members from the parts. Our own scripts step the structures to their minima, take differences between phases, and work out the members' spread and shares."}, "notes": ["Energies in BEEF-vdW, by VASP. Each spread is one standard deviation over its ensemble of functionals, with the structures and densities held.", "It wasn't set against any competing phase.", "All the ensemble's functionals are GGAs, so its spread leaves out what a U or exact exchange would do to d or f electrons with moments. Our 124 test compounds had no moments."], "structure": {"cell": {"a": 4.509}, "sites": [["Cr", "6c", 0.25, 0, 0.5], ["Si", "2a", 0, 0, 0]], "relaxed_in": "r²SCAN", "starting_structure": "a measured one from the Crystallography Open Database"}, "values": {"formation_energy_in_BEEF-vdW_in_eV_per_atom": -0.317, "spread_of_the_formation_energy_over_BEEF-vdW's_ensemble_in_eV_per_atom": 0.139}, "notes_on_the_results": {"notes": ["The crystal was relaxed again in BEEF-vdW, from its ground state's magnetic order, and its volume grew by 0.6% and it lost its moments.", "Formation energy: −0.317 eV per atom, with a spread of 0.139, from antiferromagnetic bcc Cr (space group Im-3m) and Si (space group Fd-3m)."], "on_the_method": {"uncertainty_of_the_calculation": {"formation energy": "0.14 eV per atom"}}}, "run_times": {"this_calculation": ["VASP, BEEF-vdW single point, 3 runs (8 atoms, spin-polarised): from 44 s (54 k-points, light settings) to 4.4 min (500 k-points) on 16 vCPUs, summing to 8.7 min.", "The learned potential PET-OMat, finite-difference Hessian to precondition DFT's relaxation, 2 runs (8 atoms): 9 to 10 s each on 4 vCPUs (AMD EPYC).", "VASP, BEEF-vdW relaxation, 2 runs (8 atoms): 3.0 min (500 k-points, 3 steps) and 3.8 min (256 k-points, 4 steps) on 16 vCPUs (AMD EPYC).", "VASP, BEEF-vdW single point with its error ensemble, 3 runs: from 25 s (2 atoms, 8×8×8 k-mesh) to 50 s (8 atoms, 500 k-points) on 16 vCPUs (AMD EPYC), summing to 1.9 min.", "Together these used 4.7 vCPU-hours."]}}